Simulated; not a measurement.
{"formula": "La3(BO3)S3", "space_group": "P-1", "property": "large polarons", "method": {"name": "r²SCAN, by Fröhlich's model and Feynman's solution of it, from the band masses, the Born charges and the vibrations at Γ", "program": "dft", "known_error": "In our tests on six simple semiconductors and halides, the electrons' coupling lay within 20% of the value that follows from measurements in five (listed by Devreese, arXiv:cond-mat/0004497) and was half of it in CuCl (whose measured phonon we took from memory), and holes, edges of d or f bands and compounds of Pb, Bi or Po weren't tested."}, "notes": ["Masses are in electron masses, at the polar phonons' energy from each band edge, and α is the Fröhlich coupling. The model leaves out short-range forces, which can trap a carrier whatever its α.", "Here k is in the reciprocal vectors of the cell that is given.", "The remaining notes are on the crystal's structure and ground state.", "The gap in r²SCAN is typically 20 to 30% too narrow, by our tests."], "values": {"electron_frohlich_coupling": 2.35, "electron_polaron_binding_meV": 103, "electron_polaron_mass_m_e": 1.5, "hole_frohlich_coupling": 2.52, "hole_polaron_binding_meV": 110, "hole_polaron_mass_m_e": 2.1, "mean_longitudinal_polar_phonon_meV": 42}, "structure": {"cell": {"a": 4.195, "b": 7.921, "c": 11.562, "alpha": 90.95, "beta": 91.5, "gamma": 90.68}, "sites": [["La", "2i", 0.2257, 0.2451, 0.0062], ["La", "2i", 0.2286, 0.6304, 0.6747], ["La", "2i", 0.268, 0.1387, 0.6471], ["B", "2i", 0.3913, 0.5578, 0.1508], ["O", "2i", 0.2653, 0.6209, 0.0496], ["O", "2i", 0.2832, 0.4056, 0.1918], ["O", "2i", 0.3349, 0.3671, 0.8019], ["S", "2i", 0.2323, 0.6289, 0.4161], ["S", "2i", 0.254, 0.9378, 0.8621], ["S", "2i", 0.2528, 0.1154, 0.3939]], "relaxed_in": "r²SCAN", "starting_structure": "a guess, made by putting other elements into another crystal's structure, and relaxing or resizing it with learned potentials"}, "ground_state": {"method": "r²SCAN", "program": "dft", "energy_above_hull_meV_per_atom": 0, "magnetic_order": "none"}, "notes_on_the_results": {"notes": ["ε∞ is 5.25 and ε₀ is 16.2, and 1/ε∞ − 1/ε₀, as a mean over directions, is 0.128. The longitudinal polar modes that screen most lie between 34 and 44 meV.", "Electrons, at the zone-boundary point k = (0, 0, 0.5): the conductivity mass is 0.76, and α uses ⟨√m⟩² = 1.0. Summed over the polar modes, α is 2.35, and with a mean phonon of 43 meV the length √(ħ/2mω) is 9.4 Å. The polaron is bound by 103 meV, and its mass is 1.5. With the band's anisotropy, the coupling adds to the polaron's mass, to first order, as α = 3.15 would in a round band. By direction and band, the masses run from about 0.49 to 18 or more, so one mass stands for them only roughly. At Γ the conduction bands are within 0.02 eV of this edge, which a parabola with that conductivity mass wouldn't be, so the electrons' values are rough.", "Holes, at Γ: the conductivity mass is 1.1, and α uses ⟨√m⟩² = 1.1. Summed over the polar modes, α is 2.52, and with a mean phonon of 42 meV the length √(ħ/2mω) is 8.9 Å. The polaron is bound by 110 meV, and its mass is 2.1. With the band's anisotropy, the coupling adds to the polaron's mass, to first order, as α = 2.93 would in a round band. By direction and band, the masses run from about 0.53 to 2.9 or more, so one mass stands for them only roughly.", "Each band within 0.12 eV of an edge is calculated out to 0.4 Å⁻¹ from it, and interpolated smoothly between the calculated directions. The conductivity mass is from the carriers' mean squared speed in those bands, by Boltzmann's weights. Their kT is set to two fifths of the phonons' energy, so that a parabolic band's current would be carried at that energy.", "For the coupling and the range of masses, a band is taken as a parabola in each direction, which understates α and the polaron's mass where it flattens further out. Where it doesn't reach the phonons' energy, the parabola is fitted where it comes nearest to that, and is rough. In the coupling, a split-off band counts by its Boltzmann factor at 300 K, or is left out if it's over 0.04 eV away and flat in some direction. A polaron's mass is the conductivity mass times the factor that Feynman's whole solution gives for the ellipsoid that best fits its band."]}, "run_times": {"this_property": ["r²SCAN DFPT Γ-point phonons, permittivity and Born charges with their ground state (20 atoms, 40 k-points, further k-points of its own for the field's response): 2.9 min on 16 vCPUs (Intel Xeon).", "r²SCAN single point with band energies, 2 runs (20 atoms, 24 k-points, bands at 189 k-points): 27 to 37 s each on 16 vCPUs (AMD EPYC).", "r²SCAN single point with band energies (20 atoms, 24 k-points, bands at 190 k-points): 1.7 min on 4 vCPUs (Intel Xeon).", "Together these used 70 vCPU-minutes."]}}